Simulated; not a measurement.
{"series": "Exchange of hydroxide, oxide or water for L, with a charge of 0, to give Mo(IV) with 1 × L, at a net charge of 0", "what_changes": "the ligand L", "about": "These values are gathered from the members' own records, and the series may have further members that aren't given here. A pair of members is compared in the methods that have both. The methods disagree on it if two put it in opposite orders, each by more than any stated margin, and it's otherwise too close to tell if one is within that margin. Signs are counted likewise. A percentage is null where the mean size is within the margin. Agreement between methods doesn't show that they're right.", "quantities": [{"quantity": "log₁₀ K of exchange, with 12 outer waters", "methods_and_checks": ["Single points in def2-TZVPD and SMD water, with any CCSD(T) in a local approximation (DLPNO) and near its basis limit, on B3LYP-D4's structures and vibrations of the lowest forms that a learned potential proposed, at 25 °C. Any CCSD(T) has ωB97M-V's outer waters. All methods share their arrangements, which scatter by about 6 kJ/mol a solute, so small differences between members may be chance. We found too few measured constants of this sort to check it. As a rough guide, this is the check of our binding constants. Against 553 binding constants that were measured, or follow from measured constants, ωB97M-V's values with 12 outer waters were 2.5 powers of ten off on average (50% of their mean size), with a mean error of +1.8."], "members": [{"member": "L-tartrate, as C₄H₆O₆", "note": "[Mo(OH)₄(H₂O)₂] + C₄H₆O₆ ⇌ [Mo(C₄H₃O₆)(OH)(H₂O)₂] + 3 H₂O.", "ωB97M-V": 8.7, "PBE0-D3(BJ)": 11.3, "r²SCAN-D4": 9.3}, {"member": "acetate, as C₂H₄O₂", "note": "[Mo(OH)₄(H₂O)₂] + C₂H₄O₂ ⇌ [Mo(C₂H₃O₂)(OH)₃(H₂O)₂] + H₂O.", "ωB97M-V": 2.5, "PBE0-D3(BJ)": 2.1, "r²SCAN-D4": 1.7}, {"member": "catecholate, as C₆H₆O₂", "note": "[Mo(OH)₄(H₂O)₂] + C₆H₆O₂ ⇌ [Mo(C₆H₄O₂)(OH)₂(H₂O)₂] + 2 H₂O.", "ωB97M-V": 6.8, "PBE0-D3(BJ)": 9.3, "r²SCAN-D4": 7.6}, {"member": "citrate, as C₆H₈O₇", "note": "[Mo(OH)₄(H₂O)₂] + C₆H₈O₇ ⇌ [Mo(C₆H₆O₇)(OH)₂(H₂O)] + 3 H₂O.", "ωB97M-V": 9.1, "PBE0-D3(BJ)": 11.7, "r²SCAN-D4": 9.3}, {"member": "fluoride, as HF", "note": "[Mo(OH)₄(H₂O)₂] + HF ⇌ [MoF(OH)₃(H₂O)₂] + H₂O.", "PBE0-D3(BJ)": 3.3, "r²SCAN-D4": 2.3}, {"member": "glycinate, as C₂H₅NO₂", "note": "[Mo(OH)₄(H₂O)₂] + C₂H₅NO₂ ⇌ [Mo(C₂H₄NO₂)(OH)₃(H₂O)] + 2 H₂O.", "ωB97M-V": 4.3, "PBE0-D3(BJ)": 5.1, "r²SCAN-D4": 2.7}, {"member": "malonate, as C₃H₄O₄", "note": "[Mo(OH)₄(H₂O)₂] + C₃H₄O₄ ⇌ [MoO(C₃H₂O₄)(H₂O)₃] + 2 H₂O.", "ωB97M-V": 7.0, "PBE0-D3(BJ)": 3.9, "r²SCAN-D4": -0.4}, {"member": "oxalate, as C₂H₂O₄", "note": "[Mo(OH)₄(H₂O)₂] + C₂H₂O₄ ⇌ [Mo(C₂O₄)(OH)₂(H₂O)₂] + 2 H₂O.", "ωB97M-V": 11.6, "PBE0-D3(BJ)": 13.0, "r²SCAN-D4": 10.6}, {"member": "phosphate, as H₃PO₄", "note": "[Mo(OH)₄(H₂O)₂] + H₃PO₄ ⇌ [MoO(HPO₄)(H₂O)₄] + H₂O.", "ωB97M-V": 5.2, "PBE0-D3(BJ)": 0.3, "r²SCAN-D4": -4.0}, {"member": "silicate, as H₄SiO₄", "note": "[Mo(OH)₄(H₂O)₂] + H₄SiO₄ ⇌ [Mo(H₃SiO₄)(OH)₃(H₂O)] + 2 H₂O.", "ωB97M-V": 0.1, "PBE0-D3(BJ)": 1.9, "r²SCAN-D4": -1.0}]}, {"quantity": "log₁₀ K of exchange, with no outer waters", "methods_and_checks": ["Single points in def2-TZVPD and SMD water, with any CCSD(T) in a local approximation (DLPNO) and near its basis limit, on B3LYP-D4's structures and vibrations of the lowest forms that a learned potential proposed, at 25 °C. Each species' form was chosen by ωB97M-V, allowing for outer waters, and so needn't be its lowest without them, or in another method. We found too few measured constants of this sort to check it. As a rough guide, this is the check of our binding constants. Against 553 binding constants that were measured, or follow from measured constants, ωB97M-V's values with no outer waters were 9.3 powers of ten off on average (185% of their mean size), with a mean error of +9.3."], "members": [{"member": "L-tartrate, as C₄H₆O₆", "note": "[Mo(OH)₄(H₂O)₂] + C₄H₆O₆ ⇌ [Mo(C₄H₃O₆)(OH)(H₂O)₂] + 3 H₂O.", "PBE0-D3(BJ)": 12.2, "r²SCAN-D4": 12.1, "LC-ωPBE-D3(BJ)": 13.0}, {"member": "acetate, as C₂H₄O₂", "note": "[Mo(OH)₄(H₂O)₂] + C₂H₄O₂ ⇌ [Mo(C₂H₃O₂)(OH)₃(H₂O)₂] + H₂O.", "PBE0-D3(BJ)": 5.9, "r²SCAN-D4": 5.9, "LC-ωPBE-D3(BJ)": 5.7}, {"member": "catecholate, as C₆H₆O₂", "note": "[Mo(OH)₄(H₂O)₂] + C₆H₆O₂ ⇌ [Mo(C₆H₄O₂)(OH)₂(H₂O)₂] + 2 H₂O.", "LC-ωPBE-D3(BJ)": 8.6}, {"member": "citrate, as C₆H₈O₇", "note": "[Mo(OH)₄(H₂O)₂] + C₆H₈O₇ ⇌ [Mo(C₆H₆O₇)(OH)₂(H₂O)] + 3 H₂O.", "PBE0-D3(BJ)": 13.3, "LC-ωPBE-D3(BJ)": 14.3}, {"member": "fluoride, as HF", "note": "[Mo(OH)₄(H₂O)₂] + HF ⇌ [MoF(OH)₃(H₂O)₂] + H₂O.", "ωB97M-V": 8.6, "PBE0-D3(BJ)": 8.3, "LC-ωPBE-D3(BJ)": 9.1}, {"member": "glycinate, as C₂H₅NO₂", "note": "[Mo(OH)₄(H₂O)₂] + C₂H₅NO₂ ⇌ [Mo(C₂H₄NO₂)(OH)₃(H₂O)] + 2 H₂O.", "PBE0-D3(BJ)": 9.5, "LC-ωPBE-D3(BJ)": 10.0}, {"member": "malonate, as C₃H₄O₄", "note": "[Mo(OH)₄(H₂O)₂] + C₃H₄O₄ ⇌ [MoO(C₃H₂O₄)(H₂O)₃] + 2 H₂O.", "ωB97M-V": 11.5, "PBE0-D3(BJ)": 8.4, "r²SCAN-D4": 5.1, "LC-ωPBE-D3(BJ)": 9.1}, {"member": "oxalate, as C₂H₂O₄", "note": "[Mo(OH)₄(H₂O)₂] + C₂H₂O₄ ⇌ [Mo(C₂O₄)(OH)₂(H₂O)₂] + 2 H₂O.", "ωB97M-V": 14.4, "PBE0-D3(BJ)": 15.0, "r²SCAN-D4": 14.4, "LC-ωPBE-D3(BJ)": 15.4}, {"member": "phosphate, as H₃PO₄", "note": "[Mo(OH)₄(H₂O)₂] + H₃PO₄ ⇌ [MoO(HPO₄)(H₂O)₄] + H₂O.", "ωB97M-V": 9.2, "PBE0-D3(BJ)": 6.3, "r²SCAN-D4": 3.1, "LC-ωPBE-D3(BJ)": 7.0}, {"member": "silicate, as H₄SiO₄", "note": "[Mo(OH)₄(H₂O)₂] + H₄SiO₄ ⇌ [Mo(H₃SiO₄)(OH)₃(H₂O)] + 2 H₂O.", "PBE0-D3(BJ)": 5.0, "r²SCAN-D4": 3.5, "LC-ωPBE-D3(BJ)": 4.8}]}, {"quantity": "the product's shortest bond from the centre to that ligand, in Å", "methods_and_checks": ["B3LYP-D4 in C-PCM water, with no outer waters. Each species' form was chosen by ωB97M-V, allowing for outer waters, and so needn't be its lowest without them, or in another method."], "members": [{"member": "L-tartrate, as C₄H₆O₆", "note": "In [Mo(C₄H₃O₆)(OH)(H₂O)₂].", "B3LYP-D4": 1.901}, {"member": "acetate, as C₂H₄O₂", "note": "In [Mo(C₂H₃O₂)(OH)₃(H₂O)₂].", "B3LYP-D4": 2.064}, {"member": "catecholate, as C₆H₆O₂", "note": "In [Mo(C₆H₄O₂)(OH)₂(H₂O)₂].", "B3LYP-D4": 1.993}, {"member": "citrate, as C₆H₈O₇", "note": "In [Mo(C₆H₆O₇)(OH)₂(H₂O)].", "B3LYP-D4": 2.048}, {"member": "fluoride, as HF", "note": "In [MoF(OH)₃(H₂O)₂].", "B3LYP-D4": 1.982}, {"member": "glycinate, as C₂H₅NO₂", "note": "In [Mo(C₂H₄NO₂)(OH)₃(H₂O)].", "B3LYP-D4": 2.073}, {"member": "malonate, as C₃H₄O₄", "note": "In [MoO(C₃H₂O₄)(H₂O)₃].", "B3LYP-D4": 2.067}, {"member": "oxalate, as C₂H₂O₄", "note": "In [Mo(C₂O₄)(OH)₂(H₂O)₂].", "B3LYP-D4": 2.068}, {"member": "phosphate, as H₃PO₄", "note": "In [MoO(HPO₄)(H₂O)₄].", "B3LYP-D4": 2.061}, {"member": "silicate, as H₄SiO₄", "note": "In [Mo(H₃SiO₄)(OH)₃(H₂O)].", "B3LYP-D4": 2.015}]}]}